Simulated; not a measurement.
{"formula": "LaAuSb", "space_group": "P6_3/mmc", "property": "Seebeck coefficient against doping and temperature", "of": {"carriers": "holes"}, "method": {"name": "Boltzmann equation at a constant relaxation time, on HSE06's bands with spin–orbit coupling, as our own script fitted them to its levels and r²SCAN's", "program": "The DFT code and BoltzTraP2 26.3.1", "known_error": "In our tests on five undoped semimetals at 300 K, it had the wrong sign in two, and missed the measured coefficients by 8 to 79 μV/K, while it gave another, Fe₂VAl, a false gap of about 1 eV. In later tests with the DFT code on ScAs and WSi₂, whose bands overlap by over 1 eV, it had the right signs, and missed their small coefficients by up to 7 μV/K. Our only test on a doped crystal whose bands overlap by over 0.1 eV in r²SCAN was Cu₃SbSe₄, which is really a semiconductor, and there it missed measured coefficients by up to 370 μV/K."}, "notes": ["BoltzTraP2 interpolated the bands from 73 k-points that symmetry leaves distinct, and misses further points near the edges by about 11 meV.", "Each mass is that of one parabolic band with as many holes and the same conductivity or Seebeck coefficient. Those are of the holes alone, and count the undoped crystal's own among them.", "The values without an axis are for grains of all orientations side by side.", "While one sign of carrier conducts, the coefficient depends on how the relaxation time changes with energy, and not on its length. The second set of values has scattering in proportion to the density of states, which in doped crystals missed measurements by more, nearly always falling short, and sometimes had the wrong sign. Among undoped semimetals it had the measured sign in CoSi, NbP, NbAs, TaAs and ScAs, but on r²SCAN's bands not in Fe₂VAl.", "Doping only moves the Fermi level in the static crystal's bands, which is crude at 10²¹ per cm³. Phonon drag and polarons are left out, and whether the crystal can be so doped or so heated isn't calculated."], "caution": "Some of these results are doubtful; see the notes after them.", "structure": {"cell": {"a": 4.662, "c": 16.991}, "sites": [["La", "2a", 0, 0, 0], ["La", "2b", 0, 0, 0.25], ["Au", "4f", "1/3", "2/3", 0.1611], ["Sb", "4f", "1/3", "2/3", 0.6115]], "relaxed_in": "r²SCAN+rVV10", "starting_structure": "a measured one from the Crystallography Open Database"}, "values": {"net_doping_per_cm3": [1e+18, 1e+19, 1e+20, 1e+21], "seebeck_coefficient_microvolt_per_K": {"300 K": [41, 47, 34, null], "600 K": [14, 21, 52, 17], "900 K": [3, 8, 44, 33]}, "seebeck_coefficient_with_scattering_by_density_of_states_microvolt_per_K": {"300 K": [3, 9, 35, null], "600 K": [44, 45, 44, -46], "900 K": [57, 56, 45, -49]}, "seebeck_coefficient_by_axis_microvolt_per_K": {"a": {"300 K": [43, 46, 29, null], "600 K": [20, 26, 49, 14], "900 K": [6, 11, 44, 29]}, "c": {"300 K": [31, 53, 50, null], "600 K": [-10, 3, 62, 28], "900 K": [-8, -2, 43, 46]}}, "conductivity_over_relaxation_time_1e18_per_ohm_m_s": {"300 K": [7.9, 8.6, 16, null], "600 K": [11, 12, 16, 47], "900 K": [16, 16, 18, 47]}, "conductivity_over_relaxation_time_by_axis_1e18_per_ohm_m_s": {"a": {"300 K": [10, 11, 19, null], "600 K": [13, 14, 19, 54], "900 K": [18, 18, 21, 53]}, "c": {"300 K": [3.6, 3.9, 9.9, null], "600 K": [7.1, 7.2, 10, 35], "900 K": [11, 11, 12, 34]}}, "undoped_seebeck_coefficient_microvolt_per_K": {"300 K": 40, "600 K": 13, "900 K": 2}, "undoped_seebeck_coefficient_with_scattering_by_density_of_states_microvolt_per_K": {"300 K": 2, "600 K": 44, "900 K": 57}, "undoped_seebeck_coefficient_by_axis_microvolt_per_K": {"a": {"300 K": 42, "600 K": 19, "900 K": 6}, "c": {"300 K": 27, "600 K": -11, "900 K": -9}}, "undoped_conductivity_over_relaxation_time_1e18_per_ohm_m_s": {"300 K": 7.9, "600 K": 11, "900 K": 16}, "undoped_conductivity_over_relaxation_time_by_axis_1e18_per_ohm_m_s": {"a": {"300 K": 10, "600 K": 13, "900 K": 18}, "c": {"300 K": 3.6, "600 K": 7.1, "900 K": 11}}, "undoped_carriers_of_each_sign_per_cm3": {"300 K": 2.1e+19, "600 K": 4.2e+19, "900 K": 7.6e+19}, "fermi_level_below_the_valence_band_top_eV": {"300 K": [0.04, 0.05, 0.15, null], "600 K": [0.05, 0.06, 0.15, 0.64], "900 K": [0.08, 0.09, 0.16, 0.61]}, "conductivity_mass_in_electron_masses": {"300 K": [0.14, 0.15, 0.19, null], "600 K": [0.18, 0.18, 0.21, 0.59], "900 K": [0.22, 0.22, 0.24, 0.6]}, "seebeck_mass_in_electron_masses": {"300 K": [0.45, 0.44, 0.32, null], "600 K": [0.37, 0.37, 0.32, 0.29], "900 K": [0.33, 0.33, 0.31, 0.37]}, "highest_power_factor_over_relaxation_time_1e10_W_per_m_K2_s": {"300 K": 2.5, "600 K": 4.5, "900 K": 6.9}, "doping_at_that_power_factor_per_cm3": {"300 K": 4e+19, "600 K": 1e+20, "900 K": 3e+20}, "seebeck_coefficient_at_that_power_factor_microvolt_per_K": {"300 K": 48, "600 K": 50, "900 K": 50}, "overlap_of_these_bands_eV": 0.16}, "ground_state": {"method": "r²SCAN+rVV10", "program": "dft", "energy_above_hull_meV_per_atom": 4, "magnetic_order": "none"}, "notes_on_the_results": {"notes": ["The bands are r²SCAN's, corrected by a fit to HSE06's own levels at 46 k-points. Near the edges the fit misses a point that is left out of it by about 16 meV, on average.", "The bands have an overlap of 0.16 eV, against an overlap of 0.15 eV in r²SCAN with spin–orbit coupling. A narrow gap or an overlap can change much with the method, and these results with it. HSE06 was made self-consistent on a thin k-mesh, which can widen a narrow gap by about 0.05 eV. HSE06 places f bands only roughly, so these results would be unreliable if the narrow f bands of La lay near a band edge, which this calculation doesn't tell.", "Within 0.3 eV of their top, the valence bands have maxima at a point near k = (0.04, 0.03, 0) (6 valleys). Here k is in the reciprocal axes of the conventional cell. Near the valence band's top the fit misses one of HSE06's own levels by 26 meV, so a valley there may be only the fit's, and the holes' masses and coefficients may be well off. Near the conduction band's bottom the fit misses one of HSE06's own levels by 26 meV. Valleys with a barrier of under 15 meV between them count as one.", "If the real crystal has a gap, even HSE06 may leave it too narrow or closed, since the structure was relaxed without one, which can move the bonds that set it.", "The undoped crystal's own electrons and holes change the coefficient by 10 μV/K or more up to 10²⁰ per cm³ at 300 K, up to 10²⁰ at 600 K and up to 10²⁰ at 900 K, and the second set's often at heavier doping and lower temperature too. Those values hang on the overlap, and on giving electrons and holes the same relaxation time.", "The undoped values hang on the overlap, and the coefficient above all on the assumption that electrons and holes have the same relaxation time.", "A null Seebeck coefficient at one doping is where the Fermi level would lie over 0.5 eV beyond the overlap, which wasn't calculated.", "The highest power factor is sought among the dopings of 10¹⁷ to 10²¹ per cm³ that give the coefficient the carriers' own sign, and leave the Fermi level within 0.5 eV of the overlap. At 300, 600 and 900 K its coefficient is under 100 μV/K in size, so the carriers' own conduction of heat would leave a poor thermoelectric."]}, "run_times": {"this_property": ["r²SCAN single point, 3 runs (12 atoms): from 11 s (50 k-points) to 30 s (363 k-points) on 4 vCPUs (AMD EPYC), summing to 58 s.", "r²SCAN single point with band energies, 2 runs (12 atoms, 243 k-points): 15 s (bands at 78 k-points) and 28 s (bands at 218 k-points) on 16 vCPUs (AMD EPYC).", "r²SCAN single point with band energies, 2 runs (12 atoms, 243 k-points): 22 s (bands at 23 k-points) and 22 s (bands at 18 k-points) on 4 vCPUs (AMD EPYC).", "r²SCAN+SOC single point with band energies, 6 runs (12 atoms, 243 k-points): from 25 s (bands at 4 k-points) to 62 s (bands at 54 k-points) on 16 vCPUs (AMD EPYC), summing to 4.1 min.", "Gaussian-process model of a hybrid's correction to the bands, 4 runs: 1 to 2 s each on 4 vCPUs (AMD EPYC), summing to 5 s.", "HSE06+SOC single point with band energies, 6 runs (12 atoms, 16 k-points, light settings): from 1.7 min (bands at 6 k-points) to 2.4 min (bands at 9 k-points) on 32 vCPUs (AMD EPYC), summing to 13 min.", "BoltzTraP2, band interpolation and Boltzmann transport (12 atoms, 14 bands, 73 irreducible k-points): 14 s on 4 vCPUs (AMD EPYC).", "BoltzTraP2, band interpolation and search for valleys (12 atoms, 14 bands, 73 irreducible k-points): 6 s on 4 vCPUs (AMD EPYC).", "Together these used 8.2 vCPU-hours."]}}